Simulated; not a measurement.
{"formula": "Ca2GeO4", "space_group": "P2_1/c", "property": "lattice thermal conductivity", "of": {"temperature_K": 300}, "method": {"name": "the phonons' Boltzmann equation with three-phonon, four-phonon and isotope scattering, and wave-like tunnelling between branches, on forces from r²SCAN", "program": "The DFT code, phono3py 4.13 and FourPhonon 1.3, with our own scripts for the force constants", "known_error": "In our test of r²SCAN near 300 K on 44 crystals that are bonded in three dimensions, it lay typically 13% above single crystals' measured values and 50% above polycrystals', and one in ten was off by a factor of 2."}, "notes": ["The crystal is taken as perfectly ordered, and any mixing of its elements on one kind of site, as in a solid solution, would usually lower the conductivity, and greatly if their masses differ widely.", "The conductivity is a mean over directions, for the perfect lattice as it is at 0 K, whether or not that survives to this temperature.", "The force constants were fitted to the forces in 70 randomly displaced supercells, with Born charges found by perturbation theory with r²SCAN.", "The strongest bonds set the cubic forces' share, which says little of a loosely held atom.", "The carriers' medians are weighted by the heat that each mode carries, and that of the free path needn't be the product of the other two. These medians follow whichever modes still carry the heat, so more scattering can raise them.", "Branches are counted from the lowest at each wavevector.", "The phonons' mesh has 245 wavevectors, and a listed mode's share of the heat is that of all its equivalent wavevectors together. The modes nearest Γ also stand for the longer waves that the mesh misses, so their shares, and those of the lowest frequencies, depend on the mesh. The four-phonon rates are sampled at random, so the lifetime and share of a mode that is scattered mostly that way can be far off.", "Tunnelling between branches is in the conductivity, and is left out of the shares of the heat and of the medians.", "An element's sites are numbered in the order in which the structure lists them.", "Wavevectors q are in the reciprocal axes of the conventional cell.", "The remaining notes are on the crystal's structure and ground state.", "The gap in r²SCAN is typically 20 to 30% too narrow, by our tests."], "values": {"conductivity_W_per_m_K": 2.2, "conductivity_by_axis_W_per_m_K": {"a": 2.0, "b": 2.5, "c": 2.1}, "isotopically_pure_conductivity_W_per_m_K": 2.2, "conductivity_in_100_nm_grains_W_per_m_K": 2.0, "conductivity_by_axis_within_one_100_nm_grain_W_per_m_K": {"a": 1.8, "b": 2.3, "c": 1.9}, "frequency_below_which_heat_is_carried_in_100_nm_grains_cm-1": {"50%": 73, "90%": 313}, "percent_of_heat_by_the_lowest_three_branches_in_100_nm_grains": 54, "lattice_thermal_diffusivity_mm2_per_s": 0.89, "isochoric_heat_capacity_MJ_per_m3_K": 2.48, "heat_carriers": {"median_free_path_nm": 9.0, "median_speed_km_per_s": 3.0, "median_lifetime_ps": 2.4, "percent_of_heat_capacity_that_carries_half_the_heat": 0.73}, "frequency_below_which_heat_is_carried_cm-1": {"50%": 67, "90%": 282}, "percent_of_heat_by_frequency_cm-1": {"0 to 50": 34, "50 to 100": 34, "100 to 150": 9, "150 to 200": 7, "200 to 250": 4, "250 to 300": 3, "300 to 350": 2, "350 to 400": 3, "over 400": 4}, "percent_of_heat_by_branch": {"1": 17, "2": 21, "3": 22, "4": 4, "5": 4, "6": 2, "7 to 84": 29}, "modes_that_carry_the_most_heat": [{"branch": 3, "at": "q = (0, 0, 1/5)", "equivalent_wavevectors": 2, "frequency_cm-1": 46, "speed_km_per_s": 6.5, "lifetime_ps": 11, "percent_of_heat": 5.1}, {"branch": 3, "at": "q = (1/7, 0, 0)", "equivalent_wavevectors": 2, "frequency_cm-1": 61, "speed_km_per_s": 6.0, "lifetime_ps": 7.5, "percent_of_heat": 3.4}, {"branch": 3, "at": "q = (0, 1/7, 0)", "equivalent_wavevectors": 2, "frequency_cm-1": 50, "speed_km_per_s": 7.0, "lifetime_ps": 4.8, "percent_of_heat": 2.5}, {"branch": 3, "at": "q = (0, 1/7, 1/5)", "equivalent_wavevectors": 4, "frequency_cm-1": 64, "speed_km_per_s": 6.0, "lifetime_ps": 3.6, "percent_of_heat": 2.4}, {"branch": 1, "at": "q = (0, 1/7, 0)", "equivalent_wavevectors": 2, "frequency_cm-1": 21, "speed_km_per_s": 3.0, "lifetime_ps": 26, "percent_of_heat": 2.4}, {"branch": 2, "at": "q = (1/7, 1/7, 0)", "equivalent_wavevectors": 4, "frequency_cm-1": 48, "speed_km_per_s": 4.2, "lifetime_ps": 6.1, "percent_of_heat": 2.1}, {"branch": 2, "at": "q = (0, 0, 1/5)", "equivalent_wavevectors": 2, "frequency_cm-1": 24, "speed_km_per_s": 3.4, "lifetime_ps": 18, "percent_of_heat": 2.1}, {"branch": 2, "at": "q = (0, 1/7, 0)", "equivalent_wavevectors": 2, "frequency_cm-1": 25, "speed_km_per_s": 3.5, "lifetime_ps": 16, "percent_of_heat": 2.1}], "heat_capacity_weighted_anharmonic_linewidth_percent_of_frequency": 3.9, "cubic_forces_at_classical_thermal_displacements_percent_of_harmonic": 16, "four_phonon_percent_of_heat_carrying_phonons_scattering": 17, "tunnelling_percent_of_conductivity": 34}, "measured": ["Measured on Ca2GeO4 (cunyite, Pnma): thermal conductivity 0.03 W/(cm K) (298 K, Cr4+-doped laser crystal)."], "structure": {"cell": {"a": 5.653, "b": 6.886, "c": 10.444, "beta": 116.07}, "sites": [["Ca", "4e", 0.0066, -0.0008, 0.2952], ["Ca", "4e", 0.2828, 0.6519, 0.5641], ["Ge", "4e", 0.3587, 0.2162, 0.5821], ["O", "4e", 0.1399, 0.1613, 0.1352], ["O", "4e", 0.2662, 0.5247, 0.0485], ["O", "4e", 0.2921, 0.1564, 0.9224], ["O", "4e", 0.3093, 0.7407, 0.7946]], "relaxed_in": "r²SCAN", "starting_structure": "a guess, made by putting other elements into another crystal's structure, and relaxing or resizing it with learned potentials"}, "ground_state": {"method": "r²SCAN", "program": "dft", "energy_above_hull_meV_per_atom": 42, "magnetic_order": "none"}, "notes_on_the_results": {"notes": ["The conductivity would be 16% higher without four-phonon scattering, and unchanged in the relaxation-time approximation.", "Our own correction for the longest sound waves, which phono3py's mesh samples poorly, gives 10% of the conductivity.", "The grains' walls are taken to scatter every phonon. The conductivity in grains includes 0.75 W/(m K) of tunnelling, which was calculated again with the walls' scattering added to the modes' widths. The values by axis within one grain include tunnelling.", "Tunnelling isn't calculated again for the mean values without four-phonon scattering and with one isotope of each element, but is held at 0.75 W/(m K).", "By the fitted force constants, the lowest optical mode at Γ is 86 cm⁻¹, moving the atoms mostly along a, with 41% of its kinetic energy on O (23% on O2 and 13% on O3), 38% on Ca (20% on Ca2 and 18% on Ca1) and 20% on Ge; and the lowest mode of the waves that double the cell, at q = (0, 0, 1/2), is 46 cm⁻¹, moving the atoms mostly along a, with 37% of its kinetic energy on Ca (19% on Ca2 and 18% on Ca1), 33% on O (11% on O2) and 31% on Ge. A mode can be low because its atoms are heavy, so these shares needn't show which atom is held most loosely.", "A separate calculation of its harmonic spectrum, by frozen waves, found no imaginary mode at its own wavevectors.", "The remaining notes are on the crystal's structure and ground state.", "The crystal lies 42 meV per atom above another structure of this formula, a measured one (COD 2104154) in space group Pnma."]}, "run_times": {"this_property": ["Drawing of randomly displaced supercells: 4 s on 4 vCPUs (AMD EPYC).", "r²SCAN single point, 74 runs: from 7 s (84 atoms, 4 k-points) to 49 s (140 atoms, 6 k-points) on 16 vCPUs, summing to 20 min.", "r²SCAN DFPT permittivity and Born charges with their ground state (28 atoms, 30 k-points, further k-points of its own for the field's response): 22 s on 16 vCPUs (AMD EPYC).", "phono3py and FourPhonon, phonon Boltzmann transport with three-phonon scattering and randomly sampled four-phonon processes, after a fit of force constants to given forces (28 atoms, 245 three-phonon q-points): 9.9 min on 16 vCPUs (AMD EPYC).", "Together these used 8.1 vCPU-hours."]}}